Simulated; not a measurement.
{"material": "amorphous SiO₂/largely crystalline HfO₂ with an oxide layer of 75% Zr and 25% Nb", "family": "dipole layers between amorphous silica and largely crystalline hafnia", "design": {"dopant": "Nb", "codopant": "Zr", "share": 75}, "added_cations_1e14_per_cm2": {"Nb": 1.81, "Zr": 5.44}, "method": "Learned potentials made this structure. NEP89 quenched the two films, and PET-MAD relaxed them, and then, with every mass set to 25 u, melted the middle of the stack at 5000 K, held it at 3200 K for 4.5 ps, cooled it to 1400 K in 9 ps and then to 100 K, and relaxed it. r²SCAN at 500 eV (PAW, Γ point, dipole correction) then relaxed it for up to 12 steps, towards 0.12 eV/Å. Atoms tagged 0 stayed where the potentials put them, and those tagged 2 moved as one body. The undoped stacks' and crystalline oxides' values were calculated beforehand in the DFT code, with the same PAW files. A threshold shift is the vacuum step of a blank, which is the same stack with a layer of HfO₂, less this stack's.", "check_against_measurements": "This method missed its check: for six elements, differences between mean shifts were 0.32 V off, where 0.25 was allowed and predicting no change gives 0.44. That supports a large change's direction, and not its size. The other quantities are unchecked. No measured shift was compared for Nb. No measured shift was compared for Zr.", "limits": "There is no silicon channel, gate metal or fixed charge, and the layer was put at the interface by hand. The potentials have no explicit long-range electrostatics. PET-MAD's energies favour large dipoles more than r²SCAN's do, so it probably exaggerates differences between layers. The slab's free faces can set its gap. The melt's height is fixed by an assumed volume for each oxide, which the added thickness mostly repeats.", "note": "This is one small glass. Its step scatters from glass to glass by 0.6 to 1.2 V, depending on the layer, so only the mean of many is a prediction. A state's shares are as the DFT code divides it among the atoms, and another division would give other shares.", "zero_of_the_shifts": "The blank only adds HfO₂ to HfO₂, which should shift nothing, yet its vacuum step lies 0.26 ± 0.05 V from that of the stack with no layer, for an unknown cause. So the zero of these shifts is unsure by about that much, and those from the blank were mostly more negative than the measured ones. This layer's mean shift is negative from the blank and positive from the stack with no layer, so the calculation doesn't show which way it moves a threshold.", "threshold_shift_of_all_cells_V": {"mean": -0.087, "standard_error": 0.065, "cells": 128, "mean_from_the_stack_with_no_layer": 0.178}, "r2SCAN": {"vacuum_step_hafnia_less_silica_eV": -1.53, "slab_gap_eV": 3.68, "highest_filled_state_shares": {"Si": 0.01, "O": 0.94, "Hf": 0.04, "Nb": 0.0, "Zr": 0.01}, "lowest_empty_state_shares": {"Si": 0.0, "O": 0.33, "Hf": 0.1, "Nb": 0.56, "Zr": 0.01}, "threshold_shift_V": -0.086, "largest_force_left_eV_per_angstrom": 0.103, "dopants": {"Nb": {"effective_coordination_number": 5.39, "oxygen_bond_angstrom": 1.952, "share_of_its_oxygens_on_Si": 0.42, "share_of_its_oxygens_on_Hf": 0.5}, "Zr": {"effective_coordination_number": 4.75, "oxygen_bond_angstrom": 2.051, "share_of_its_oxygens_on_Si": 0.46, "share_of_its_oxygens_on_Hf": 0.54}}, "Si_O_Si_bridges": 40, "oxygens_on_one_Si": 16, "O_O_bonds": 0}, "structure_from_the_learned_potentials": {"cell_angstrom": [10.5, 10.5, 29.0], "elements": "Si O Si O O O O O O Si O O O O Si Si O Si O Si O O O O Si O Si Si O O Si O O Si Si Si O O O Si O Si O O O Si Si Si Si O O O O O O O O O O O Si Si O O Si O O Si O O O O Hf O O O O O O O O O O O Hf Hf Hf O Hf O O O O O Hf Hf O O Hf O Hf O O O Hf O O O O Hf Hf O O Hf O O O O Hf Hf O O Hf Hf O O Hf O O Hf O O O Hf Hf O O O Hf O Hf O Hf O Nb Nb O O Zr O O Zr Zr O Zr O O O O O O O Zr Zr O O O O O", "tags": "1110101011001010111000011000011000001001101011011110011011100010000111001111212221121112122211122121222212112221222121112112111221111221122122221111111111111111111111111", "positions_angstrom": [[6.164, 1.029, 13.205], [3.479, 0.705, 11.351], [2.903, 9.684, 11.495], [9.895, 1.526, 6.083], [3.609, 8.74, 12.599], [2.95, 8.216, 5.361], [4.936, 9.213, 15.994], [3.954, 6.67, 8.786], [3.753, 5.427, 14.32], [7.487, 9.501, 11.389], [7.539, 0.433, 5.315], [5.524, 9.154, 5.286], [1.54, 6.857, 11.779], [8.316, 4.594, 7.727], [6.16, 7.055, 10.702], [4.426, 3.384, 8.609], [8.278, 4.178, 12.774], [7.198, 4.626, 8.941], [2.515, 2.946, 14.857], [0.412, 2.685, 6.626], [1.203, 8.597, 7.272], [1.874, 0.763, 8.251], [1.94, 2.366, 6.21], [6.939, 6.043, 9.693], [7.734, 3.051, 11.665], [10.326, 4.081, 6.061], [7.068, 9.426, 5.756], [8.041, 10.284, 8.356], [0.317, 2.795, 8.255], [5.534, 8.296, 9.84], [1.887, 3.137, 13.41], [9.375, 7.399, 7.307], [2.1, 6.208, 6.856], [9.219, 7.242, 5.689], [4.06, 9.236, 6.016], [2.875, 1.327, 7.061], [2.228, 10.353, 15.278], [3.12, 4.274, 8.281], [8.546, 5.795, 5.364], [8.056, 3.991, 14.478], [6.276, 10.283, 12.152], [1.636, 7.568, 6.083], [5.014, 6.403, 11.658], [5.764, 4.244, 8.256], [7.6, 3.607, 10.165], [3.342, 2.301, 11.066], [8.265, 1.59, 6.192], [4.151, 8.275, 9.034], [0.598, 6.744, 10.414], [4.541, 2.9, 10.158], [7.6, 10.109, 9.876], [0.289, 7.352, 5.156], [3.415, 0.221, 6.017], [9.802, 5.966, 10.989], [3.024, 8.975, 10.005], [9.588, 9.929, 8.02], [2.416, 7.501, 14.64], [1.995, 2.592, 10.223], [7.284, 7.891, 11.538], [7.849, 1.303, 7.77], [10.303, 8.498, 8.07], [2.657, 5.803, 8.33], [1.44, 5.874, 9.364], [7.112, 9.356, 7.388], [8.732, 4.411, 6.183], [4.313, 8.902, 7.567], [8.168, 8.371, 5.155], [1.04, 1.738, 9.244], [8.96, 9.753, 12.007], [0.083, 8.072, 9.62], [4.19, 2.051, 7.706], [7.878, 3.098, 5.69], [2.732, 7.218, 19.595], [8.872, 2.777, 15.149], [7.872, 6.519, 20.193], [9.025, 5.274, 14.764], [0.87, 4.376, 23.844], [4.019, 3.124, 19.293], [4.372, 4.376, 23.844], [0.871, 9.625, 23.845], [9.623, 1.967, 21.835], [0.932, 5.499, 16.337], [9.782, 6.483, 17.964], [7.871, 9.624, 23.844], [7.954, 10.432, 18.402], [6.423, 8.242, 16.771], [5.956, 7.363, 19.785], [4.373, 9.624, 23.844], [2.758, 6.22, 16.187], [6.122, 9.942, 22.025], [6.12, 1.969, 21.835], [9.623, 9.941, 22.024], [7.764, 7.237, 15.848], [6.344, 3.89, 18.802], [9.863, 2.123, 19.543], [2.621, 8.474, 23.415], [4.368, 7.184, 23.782], [7.771, 9.883, 16.474], [9.622, 3.225, 23.417], [0.771, 5.957, 20.117], [4.372, 5.81, 22.314], [7.874, 4.375, 23.845], [7.874, 7.183, 23.785], [4.373, 1.935, 23.791], [9.659, 7.392, 19.739], [2.621, 4.694, 22.026], [4.267, 8.394, 19.831], [10.278, 7.394, 13.992], [9.622, 4.689, 22.022], [6.122, 3.224, 23.418], [9.622, 8.474, 23.416], [7.948, 1.167, 20.1], [0.872, 7.183, 23.789], [4.373, 0.562, 22.319], [2.616, 7.22, 21.831], [5.577, 6.611, 17.905], [0.872, 1.934, 23.79], [2.677, 5.505, 18.344], [4.523, 3.457, 14.976], [9.671, 6.89, 15.941], [2.624, 1.972, 21.836], [4.39, 0.8, 20.251], [2.627, 1.583, 19.564], [2.622, 3.226, 23.419], [9.532, 9.163, 18.811], [4.491, 5.815, 20.146], [0.61, 4.844, 18.38], [6.123, 4.692, 22.026], [6.123, 7.218, 21.833], [5.893, 2.052, 19.661], [6.902, 8.722, 18.691], [6.493, 3.968, 14.768], [1.082, 4.532, 13.242], [7.873, 0.56, 22.317], [0.871, 5.811, 22.315], [0.854, 0.762, 20.168], [9.485, 1.16, 17.719], [7.872, 1.933, 23.787], [0.873, 0.562, 22.318], [4.51, 2.249, 16.527], [7.874, 5.809, 22.315], [9.625, 7.217, 21.833], [6.122, 8.475, 23.414], [2.623, 9.946, 22.027], [4.737, 4.714, 18.451], [10.244, 0.659, 12.069], [0.94, 1.971, 12.819], [6.392, 2.394, 12.295], [1.099, 9.399, 17.914], [7.381, 0.784, 14.22], [2.581, 0.353, 17.938], [3.948, 0.434, 16.026], [1.173, 9.085, 14.254], [6.2, 0.898, 18.171], [3.368, 6.721, 12.819], [1.159, 8.449, 19.699], [9.447, 3.925, 19.032], [4.834, 1.308, 14.111], [1.37, 9.797, 12.164], [1.262, 2.965, 18.887], [4.276, 4.793, 16.6], [0.173, 0.792, 10.213], [10.074, 5.709, 12.933], [8.867, 0.813, 15.448], [10.162, 0.085, 14.131], [2.455, 7.887, 17.527], [0.153, 8.736, 16.198], [3.244, 3.182, 12.431], [8.889, 1.932, 11.773]]}, "structure_after_r2SCAN": {"cell_angstrom": [10.5, 10.5, 29.0], "elements": "Si O Si O O O O O O Si O O O O Si Si O Si O Si O O O O Si O Si Si O O Si O O Si Si Si O O O Si O Si O O O Si Si Si Si O O O O O O O O O O O Si Si O O Si O O Si O O O O Hf O O O O O O O O O O O Hf Hf Hf O Hf O O O O O Hf Hf O O Hf O Hf O O O Hf O O O O Hf Hf O O Hf O O O O Hf Hf O O Hf Hf O O Hf O O Hf O O O Hf Hf O O O Hf O Hf O Hf O Nb Nb O O Zr O O Zr Zr O Zr O O O O O O O Zr Zr O O O O O", "tags": "1110101011001010111000011000011000001001101011011110011011100010000111001111212221121112122211122121222212112221222121112112111221111221122122221111111111111111111111111", "positions_angstrom": [[6.385, 1.149, 13.215], [3.591, 0.702, 11.296], [2.969, 9.705, 11.427], [9.895, 1.526, 6.083], [3.65, 8.762, 12.544], [2.95, 8.216, 5.361], [5.29, 9.46, 15.924], [3.954, 6.67, 8.786], [3.956, 5.458, 14.266], [7.573, 9.56, 11.403], [7.539, 0.433, 5.315], [5.524, 9.154, 5.286], [1.614, 6.882, 11.726], [8.316, 4.594, 7.727], [6.225, 7.115, 10.663], [4.426, 3.384, 8.609], [8.473, 4.27, 12.771], [7.198, 4.664, 8.924], [2.754, 2.966, 14.838], [0.412, 2.685, 6.626], [1.203, 8.597, 7.272], [1.874, 0.763, 8.251], [1.94, 2.366, 6.21], [6.965, 6.114, 9.622], [7.886, 3.166, 11.658], [10.326, 4.081, 6.061], [7.068, 9.426, 5.756], [8.041, 10.284, 8.356], [0.317, 2.795, 8.255], [5.547, 8.336, 9.822], [2.061, 3.176, 13.417], [9.375, 7.399, 7.307], [2.1, 6.208, 6.856], [9.219, 7.242, 5.689], [4.06, 9.236, 6.016], [2.875, 1.327, 7.061], [2.456, 10.427, 15.26], [3.12, 4.274, 8.281], [8.546, 5.795, 5.364], [8.297, 4.11, 14.469], [6.41, 10.358, 12.217], [1.636, 7.568, 6.083], [5.098, 6.433, 11.62], [5.764, 4.244, 8.256], [7.667, 3.715, 10.172], [3.41, 2.292, 11.036], [8.265, 1.59, 6.192], [4.167, 8.27, 9.021], [0.628, 6.772, 10.393], [4.603, 2.902, 10.141], [7.614, 10.148, 9.883], [0.289, 7.352, 5.156], [3.415, 0.221, 6.017], [9.855, 6.004, 11.019], [3.026, 8.975, 9.958], [9.588, 9.929, 8.02], [2.692, 7.572, 14.589], [2.05, 2.58, 10.209], [7.338, 7.954, 11.508], [7.849, 1.303, 7.77], [10.303, 8.498, 8.07], [2.657, 5.803, 8.33], [1.428, 5.871, 9.343], [7.112, 9.356, 7.388], [8.732, 4.411, 6.183], [4.313, 8.902, 7.567], [8.168, 8.371, 5.155], [1.062, 1.751, 9.24], [9.05, 9.821, 12.003], [0.094, 8.094, 9.618], [4.19, 2.051, 7.706], [7.878, 3.098, 5.69], [3.184, 7.465, 19.5], [9.162, 2.924, 15.118], [8.339, 6.757, 20.121], [9.26, 5.4, 14.759], [1.366, 4.64, 23.763], [4.489, 3.374, 19.235], [4.867, 4.641, 23.763], [1.367, 9.89, 23.764], [10.119, 2.231, 21.754], [1.308, 5.612, 16.304], [10.188, 6.638, 17.926], [8.367, 9.888, 23.763], [8.382, 10.644, 18.357], [6.776, 8.486, 16.7], [6.415, 7.58, 19.706], [4.868, 9.889, 23.763], [3.115, 6.355, 16.143], [6.618, 10.206, 21.944], [6.616, 2.233, 21.754], [10.118, 10.206, 21.943], [8.114, 7.455, 15.806], [6.805, 4.158, 18.687], [10.35, 2.301, 19.46], [3.116, 8.739, 23.334], [4.864, 7.449, 23.701], [8.138, 10.076, 16.434], [10.118, 3.489, 23.336], [1.25, 6.185, 20.05], [4.868, 6.074, 22.233], [8.369, 4.64, 23.764], [8.37, 7.448, 23.704], [4.869, 2.199, 23.71], [10.133, 7.601, 19.669], [3.117, 4.958, 21.945], [4.728, 8.615, 19.745], [10.566, 7.476, 13.967], [10.118, 4.953, 21.941], [6.618, 3.489, 23.337], [10.118, 8.738, 23.335], [8.434, 1.369, 20.043], [1.367, 7.447, 23.708], [4.869, 0.827, 22.238], [3.112, 7.485, 21.75], [5.987, 6.84, 17.815], [1.368, 2.198, 23.709], [3.118, 5.712, 18.286], [4.768, 3.56, 14.96], [9.986, 7.009, 15.921], [3.119, 2.236, 21.756], [4.889, 1.053, 20.154], [3.117, 1.798, 19.456], [3.117, 3.491, 23.338], [9.948, 9.345, 18.728], [4.956, 6.044, 20.07], [1.055, 5.027, 18.34], [6.619, 4.957, 21.946], [6.618, 7.482, 21.752], [6.384, 2.337, 19.585], [7.272, 8.984, 18.616], [6.74, 4.065, 14.77], [1.33, 4.622, 13.257], [8.369, 0.824, 22.236], [1.367, 6.076, 22.234], [1.357, 0.996, 20.108], [9.942, 1.317, 17.642], [8.367, 2.198, 23.706], [1.369, 0.826, 22.237], [4.744, 2.398, 16.534], [8.37, 6.073, 22.234], [10.121, 7.482, 21.752], [6.617, 8.739, 23.334], [3.118, 10.21, 21.946], [5.179, 4.949, 18.363], [10.341, 0.728, 12.07], [1.049, 2.053, 12.838], [6.55, 2.505, 12.287], [1.473, 9.586, 17.79], [7.647, 0.964, 14.184], [2.977, 0.521, 17.87], [4.176, 0.596, 15.968], [1.443, 9.161, 14.187], [6.732, 1.252, 18.067], [3.457, 6.713, 12.772], [1.602, 8.685, 19.598], [9.913, 4.111, 19.032], [5.061, 1.447, 14.114], [1.461, 9.867, 12.102], [1.732, 3.153, 18.764], [4.669, 4.968, 16.527], [0.206, 0.799, 10.202], [10.298, 5.788, 12.931], [9.175, 0.967, 15.394], [10.369, 0.105, 14.069], [2.844, 8.071, 17.434], [0.475, 8.83, 16.14], [3.363, 3.186, 12.384], [9.03, 2.039, 11.731]]}, "run_times": ["melt and quench of 2 cells with the learned potential PET-MAD, 64 runs (169 atoms): 2,537 to 5,374 s each on 4 vCPUs (AMD EPYC, Intel Xeon).", "r²SCAN relaxation, 128 runs (169 atoms): 93 to 1,081 s each on 16 vCPUs (AMD EPYC, Intel Xeon).", "HSE06 single point, 4 runs (169 atoms): 486 to 819 s each on 16 vCPUs (AMD EPYC, Intel Xeon)."]}